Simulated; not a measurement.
{"formula": "SrY2S4", "space_group": "Pnma", "property": "lattice thermal conductivity", "of": {"temperature_K": 600}, "method": {"name": "the phonons' Boltzmann equation with three-phonon, four-phonon and isotope scattering, and wave-like tunnelling between branches, on forces from r²SCAN", "program": "The DFT code, phono3py 4.13 and FourPhonon 1.3, with our own scripts for the force constants", "known_error": "In our test of r²SCAN near 300 K on 7 crystals with such strongly damped phonons, it was typically a factor of 1.4 from the measured value, and mostly too low."}, "notes": ["The crystal is taken as perfectly ordered, and any mixing of its elements on one kind of site, as in a solid solution, would usually lower the conductivity, and greatly if their masses differ widely.", "The conductivity is a mean over directions, for the perfect lattice as it is at 0 K, whether or not that survives to this temperature.", "The force constants were fitted to the forces in 50 randomly displaced supercells, with Born charges found by perturbation theory with r²SCAN.", "The strongest bonds set the cubic forces' share, which says little of a loosely held atom.", "The carriers' medians are weighted by the heat that each mode carries, and that of the free path needn't be the product of the other two. These medians follow whichever modes still carry the heat, so more scattering can raise them.", "The carriers' speed along a direction is only its part that way, and the figures that name no direction are of the mean.", "Branches are counted from the lowest at each wavevector.", "The phonons' mesh has 195 wavevectors, and a listed mode's share of the heat is that of all its equivalent wavevectors together. The modes nearest Γ also stand for the longer waves that the mesh misses, so their shares, and those of the lowest frequencies, depend on the mesh. The four-phonon rates are sampled at random, so the lifetime and share of a mode that is scattered mostly that way can be far off.", "Tunnelling between branches is in the conductivity, and is left out of the shares of the heat and of the medians.", "The grains' walls are taken to scatter every phonon. The values by axis within one grain have the bulk crystal's tunnelling.", "An element's sites are numbered in the order in which the structure lists them.", "Wavevectors q are in the reciprocal axes of the conventional cell.", "The remaining notes are on the crystal's structure and ground state.", "The gap in r²SCAN is typically 20 to 30% too narrow, by our tests."], "caution": "Some of these results are doubtful; see the notes after them.", "values": {"conductivity_W_per_m_K": 1.3, "conductivity_by_axis_W_per_m_K": {"a": 0.83, "b": 2.0, "c": 1.1}, "isotopically_pure_conductivity_W_per_m_K": 1.3, "conductivity_in_100_nm_grains_W_per_m_K": 1.1, "conductivity_by_axis_within_one_100_nm_grain_W_per_m_K": {"a": 0.73, "b": 1.7, "c": 0.96}, "frequency_below_which_heat_is_carried_in_100_nm_grains_cm-1": {"50%": 60, "90%": 160}, "percent_of_heat_by_the_lowest_three_branches_in_100_nm_grains": 43, "lattice_thermal_diffusivity_mm2_per_s": 0.79, "isochoric_heat_capacity_MJ_per_m3_K": 1.65, "heat_carriers": {"median_free_path_nm": 11, "median_speed_km_per_s": 2.6, "median_lifetime_ps": 3.4, "percent_of_heat_capacity_that_carries_half_the_heat": 0.7}, "heat_carriers_along_the_best_direction": {"median_speed_km_per_s": 2.0, "median_lifetime_ps": 2.4, "percent_of_heat_capacity_that_carries_half_the_heat": 0.88}, "heat_carriers_along_the_worst_direction": {"median_speed_km_per_s": 1.9, "median_lifetime_ps": 4.2, "percent_of_heat_capacity_that_carries_half_the_heat": 0.35}, "frequency_below_which_heat_is_carried_cm-1": {"50%": 50, "90%": 143}, "percent_of_heat_by_frequency_cm-1": {"0 to 50": 51, "50 to 75": 17, "75 to 100": 11, "100 to 125": 9, "125 to 150": 3, "150 to 175": 3, "175 to 200": 1, "200 to 225": 1, "over 225": 4}, "percent_of_heat_by_branch": {"1": 14, "2": 22, "3": 14, "4": 5, "5": 5, "6": 5, "7 to 84": 34}, "modes_that_carry_the_most_heat": [{"branch": 3, "at": "q = (0, 1/13, 0)", "equivalent_wavevectors": 2, "frequency_cm-1": 38, "speed_km_per_s": 5.7, "lifetime_ps": 22, "percent_of_heat": 7.8}, {"branch": 2, "at": "q = (1/5, 1/13, 1/3)", "equivalent_wavevectors": 8, "frequency_cm-1": 35, "speed_km_per_s": 3.0, "lifetime_ps": 13, "percent_of_heat": 4.2}, {"branch": 2, "at": "q = (0, 1/13, 1/3)", "equivalent_wavevectors": 4, "frequency_cm-1": 32, "speed_km_per_s": 3.0, "lifetime_ps": 19, "percent_of_heat": 3.5}, {"branch": 6, "at": "q = (1/5, 1/13, 1/3)", "equivalent_wavevectors": 8, "frequency_cm-1": 61, "speed_km_per_s": 4.7, "lifetime_ps": 3.5, "percent_of_heat": 2.8}, {"branch": 4, "at": "q = (0, 0, 1/3)", "equivalent_wavevectors": 2, "frequency_cm-1": 44, "speed_km_per_s": 5.0, "lifetime_ps": 6.8, "percent_of_heat": 2.5}, {"branch": 3, "at": "q = (1/5, 1/13, 0)", "equivalent_wavevectors": 4, "frequency_cm-1": 45, "speed_km_per_s": 5.1, "lifetime_ps": 5.1, "percent_of_heat": 2.4}, {"branch": 5, "at": "q = (1/5, 0, 1/3)", "equivalent_wavevectors": 4, "frequency_cm-1": 50, "speed_km_per_s": 4.7, "lifetime_ps": 3.6, "percent_of_heat": 1.7}, {"branch": 1, "at": "q = (1/5, 1/13, 0)", "equivalent_wavevectors": 4, "frequency_cm-1": 25, "speed_km_per_s": 2.9, "lifetime_ps": 11, "percent_of_heat": 1.7}], "heat_capacity_weighted_anharmonic_linewidth_percent_of_frequency": 4.4, "cubic_forces_at_classical_thermal_displacements_percent_of_harmonic": 25, "four_phonon_percent_of_heat_carrying_phonons_scattering": 18, "tunnelling_percent_of_conductivity": 23}, "structure": {"cell": {"a": 12.039, "b": 3.992, "c": 14.347}, "sites": [["Sr", "4c", 0.2419, 0.25, 0.162], ["Y", "4c", 0.0666, 0.25, 0.3894], ["Y", "4c", 0.0817, 0.25, 0.8994], ["S", "4c", 0.0866, 0.25, 0.578], ["S", "4c", 0.2933, 0.25, 0.8257], ["S", "4c", 0.3707, 0.25, 0.5275], ["S", "4c", 0.4763, 0.25, 0.2842]], "relaxed_in": "r²SCAN", "starting_structure": "a calculated one from the Materials Project"}, "ground_state": {"method": "r²SCAN", "program": "dft", "energy_above_hull_meV_per_atom": 0, "magnetic_order": "none"}, "notes_on_the_results": {"notes": ["The conductivity would be 20% higher without four-phonon scattering, and 1% lower in the relaxation-time approximation.", "Our own correction for the longest sound waves, which phono3py's mesh samples poorly, gives 13% of the conductivity.", "Tunnelling isn't calculated again for the mean values without four-phonon scattering, with one isotope of each element and in grains, but is held at 0.30 W/(m K).", "By the fitted force constants, the lowest optical mode at Γ is 49 cm⁻¹, moving the atoms mostly along a, with 51% of its kinetic energy on Y (32% on Y1 and 18% on Y2), 31% on S (14% on S4) and 18% on Sr; and the lowest mode of the waves that double the cell, at q = (0, 0, 1/2), is 30 cm⁻¹, moving the atoms mostly along a, with 46% of its kinetic energy on Y (25% on Y1 and 21% on Y2), 32% on S and 22% on Sr. Under 40 cm⁻¹ the fit can be off by tens of cm⁻¹, and can hide a weak instability.", "At 600 K its phonons are strongly damped. Heat then also shifts their frequencies, which is left out, and can change the value by a third or more.", "A separate calculation of its harmonic spectrum, by frozen waves, found no imaginary mode at its own wavevectors."]}, "run_times": {"this_property": ["Drawing of randomly displaced supercells: 1 s on 4 vCPUs (AMD EPYC).", "r²SCAN single point, 54 runs: from 14 s (112 atoms, 2 k-points) to 1.8 min (140 atoms, 2×2×2 k-mesh) on 16 vCPUs (AMD EPYC), summing to 30 min.", "r²SCAN DFPT permittivity and Born charges with their ground state (28 atoms, 24 k-points, further k-points of its own for the field's response): 78 s on 16 vCPUs (AMD EPYC).", "phono3py and FourPhonon, phonon Boltzmann transport with three-phonon scattering and randomly sampled four-phonon processes, after a fit of force constants to given forces (28 atoms, 195 three-phonon q-points): 7.3 min on 16 vCPUs (AMD EPYC).", "Together these used 10 vCPU-hours."]}}